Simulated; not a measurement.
{"formula": "Ti3SnO8", "space_group": "Immm", "property": "Seebeck coefficient against doping and temperature", "of": {"carriers": "holes"}, "method": {"name": "Boltzmann equation at a constant relaxation time, on HSE06's bands with spin–orbit coupling, as our own script fitted them to its levels and r²SCAN's", "program": "The DFT code and BoltzTraP2 26.3.1"}, "notes": ["BoltzTraP2 interpolated the bands from 188 k-points that symmetry leaves distinct, and misses further points near the edges by about 1 meV.", "Each mass is that of one parabolic band with as many holes and the same conductivity or Seebeck coefficient.", "The values without an axis are for grains of all orientations side by side.", "While one sign of carrier conducts, the coefficient depends on how the relaxation time changes with energy, and not on its length. The second set of values has scattering in proportion to the density of states, which in doped crystals missed measurements by more, nearly always falling short, and sometimes had the wrong sign.", "Doping only moves the Fermi level in the static crystal's bands, which is crude at 10²¹ per cm³. Phonon drag and polarons are left out, and whether the crystal can be so doped or so heated isn't calculated.", "The remaining notes are on the crystal's structure and ground state.", "Another structure of this formula, one from Alexandria in space group P2, lies 14 meV per atom below the crystal.", "The gap in r²SCAN is typically 20 to 30% too narrow, by our tests."], "caution": "Some of these results are doubtful; see the notes after them.", "structure": {"cell": {"a": 6.032, "b": 6.565, "c": 6.568}, "sites": [["Ti", "2a", 0, 0, 0], ["Ti", "4f", 0.2513, 0.5, 0], ["Sn", "2b", 0, 0.5, 0.5], ["O", "4i", 0, 0, 0.3072], ["O", "4j", 0.5, 0, 0.3105], ["O", "8n", 0.2384, 0.1997, 0]], "relaxed_in": "r²SCAN", "starting_structure": "an ordered model of a disordered alloy, made by putting other elements into a structure from the Materials Project or the Crystallography Open Database and relaxing it with the learned potential PET-OMat"}, "values": {"net_doping_per_cm3": [1e+18, 1e+19, 1e+20, 1e+21], "seebeck_coefficient_microvolt_per_K": {"300 K": [574, 377, 188, 53], "600 K": [662, 464, 270, 101], "900 K": [716, 518, 321, 143]}, "seebeck_coefficient_with_scattering_by_density_of_states_microvolt_per_K": {"300 K": [527, 330, 148, 30], "600 K": [614, 416, 224, 61], "900 K": [662, 464, 268, 90]}, "seebeck_coefficient_by_axis_microvolt_per_K": {"a": {"300 K": [578, 380, 192, 55], "600 K": [667, 469, 274, 105], "900 K": [721, 523, 327, 148]}, "b": {"300 K": [574, 377, 189, 54], "600 K": [664, 466, 271, 103], "900 K": [718, 520, 324, 146]}, "c": {"300 K": [571, 374, 185, 50], "600 K": [658, 460, 265, 97], "900 K": [709, 511, 315, 136]}}, "conductivity_over_relaxation_time_1e18_per_ohm_m_s": {"300 K": [0.015, 0.15, 1.5, 14], "600 K": [0.015, 0.15, 1.5, 14], "900 K": [0.014, 0.14, 1.4, 13]}, "conductivity_over_relaxation_time_by_axis_1e18_per_ohm_m_s": {"a": {"300 K": [0.011, 0.11, 1.1, 12], "600 K": [0.011, 0.12, 1.2, 11], "900 K": [0.011, 0.11, 1.1, 11]}, "b": {"300 K": [0.016, 0.16, 1.6, 15], "600 K": [0.016, 0.16, 1.6, 15], "900 K": [0.015, 0.15, 1.5, 14]}, "c": {"300 K": [0.018, 0.18, 1.8, 16], "600 K": [0.017, 0.17, 1.7, 15], "900 K": [0.016, 0.16, 1.6, 14]}}, "fermi_level_below_the_valence_band_top_eV": {"300 K": [-0.11, -0.05, 0.02, 0.19], "600 K": [-0.27, -0.15, -0.02, 0.17], "900 K": [-0.45, -0.28, -0.09, 0.15]}, "conductivity_mass_in_electron_masses": {"300 K": [1.8, 1.8, 1.9, 1.9], "600 K": [1.9, 1.9, 1.9, 2.0], "900 K": [2.0, 2.0, 2.0, 2.1]}, "seebeck_mass_in_electron_masses": {"300 K": [1.9, 1.9, 1.9, 1.8], "600 K": [1.9, 1.9, 1.8, 1.8], "900 K": [1.9, 1.9, 1.9, 1.9]}, "highest_power_factor_over_relaxation_time_1e10_W_per_m_K2_s": {"300 K": 5.8, "600 K": 15, "900 K": 27}, "doping_at_that_power_factor_per_cm3": {"300 K": 2e+20, "600 K": 5e+20, "900 K": 1e+21}, "seebeck_coefficient_at_that_power_factor_microvolt_per_K": {"300 K": 129, "600 K": 142, "900 K": 143}, "gap_of_these_bands_eV": 3.38}, "ground_state": {"method": "r²SCAN", "program": "dft", "energy_above_hull_meV_per_atom": 37, "magnetic_order": "none"}, "notes_on_the_results": {"notes": ["The bands are r²SCAN's, corrected by a fit to HSE06's own levels at 51 k-points. Near the edges the fit misses a point that is left out of it by about 2 meV, on average.", "The bands have a gap of 3.38 eV, against a gap of 2.21 eV in r²SCAN with spin–orbit coupling.", "Within 0.3 eV of their top, the valence bands have maxima at Γ (one valley).", "The highest power factor is sought among the dopings of 10¹⁷ to 10²¹ per cm³ that give the coefficient the carriers' own sign, and leave the Fermi level within 0.5 eV of the gap. At 900 K it is still rising at one of those limits."], "on_the_method": {"known_error": "In our only tests with gaps over 1 eV in r²SCAN, on three oxides and TiCoSb, whose gaps reach 2.2 eV, it fell short of all 14 measured coefficients, typically by a third."}}, "run_times": {"this_property": ["r²SCAN+SOC single point with band energies, 4 runs (12 atoms, 4×4×4 k-mesh): from 8 s (bands at 58 k-points) to 25 s (bands at 131 k-points) on 16 vCPUs (AMD EPYC), summing to 49 s.", "r²SCAN+SOC single point with band energies, 2 runs (12 atoms, 4×4×4 k-mesh): 14 s (bands at 8 k-points) and 17 s (bands at 7 k-points) on 4 vCPUs (AMD EPYC).", "Gaussian-process model of a hybrid's correction to the bands, 3 runs: 1 to 2 s each on 4 vCPUs, summing to 5 s.", "HSE06+SOC single point with band energies, 2 runs (12 atoms, 3×3×3 k-mesh, light settings): 70 s (bands at 19 k-points) and 82 s (bands at 24 k-points) on 16 vCPUs (AMD EPYC).", "BoltzTraP2, band interpolation and Boltzmann transport (12 atoms, 13 bands, 188 irreducible k-points): 9 s on 4 vCPUs (AMD EPYC).", "BoltzTraP2, band interpolation and search for valleys (12 atoms, 13 bands, 188 irreducible k-points): 3 s on 4 vCPUs (Intel Xeon).", "Together these used 57 vCPU-minutes."]}}